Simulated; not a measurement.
{"formula": "RbK2CrF6", "space_group": "P2_1/c", "property": "band gap", "method": {"name": "HSE06, without phonons or spin–orbit coupling", "program": "dft", "known_error": "In our tests on 44 magnetic insulators of 3d metals, HSE06 missed the measured gap, mostly an edge of absorption, by 0.7 eV on average, and was usually too wide."}, "notes": ["Excitations within a partly filled d shell can absorb light far below this gap.", "Coordinates of k are in the reciprocal axes of the conventional cell.", "The remaining notes are on the crystal's structure and ground state.", "r²SCAN+U can choose the wrong magnetic order, or give one to a crystal that really has none."], "caution": "The crystal's structure or ground state is in some doubt; see the notes after the results.", "structure": {"cell": {"a": 6.102, "b": 6.455, "c": 10.556, "beta": 124.59}, "sites": [["Rb", "2a", 0, 0, 0], ["K", "4e", 0.2257, 0.0537, 0.7436], ["Cr", "2d", 0.5, 0, 0.5], ["F", "4e", 0.2022, 0.1616, 0.4585], ["F", "4e", 0.2748, 0.7425, 0.9226], ["F", "4e", 0.4091, 0.0633, 0.2978]], "relaxed_in": "r²SCAN+U (U = 1 eV on Cr)", "starting_structure": "a calculated one from the Alexandria database"}, "values": {"band_gap_eV": 6.02, "gap_type": "direct", "valence_top_at": "zone-boundary point k = (0.5, 0.5, −0.5)", "conduction_bottom_at": "zone-boundary point k = (0.5, 0.5, −0.5)", "least_direct_gap_eV": 6.02, "sizes_of_the_largest_moments_within_atomic_spheres_μB": {"Cr": 2.44}}, "ground_state": {"method": "r²SCAN+U", "program": "dft", "energy_above_hull_meV_per_atom": 26, "band_gap_eV": 4.25, "magnetic_order": "ferromagnetic", "kind_of_order_is_decided_in_this_method": false}, "notes_on_the_results": {"notes": ["Both edges belong to the majority spin.", "The valence bands are as high at the zone-boundary point k = (0.5, 0, 0), to within 0.01 eV.", "The remaining notes are on the crystal's structure and ground state.", "The magnetic order is undecided, since the lowest states are too close to rank with confidence."]}, "run_times": {"this_property": ["HSE06 single point with band energies (20 atoms, 18 k-points, bands at 7 k-points, spin-polarised): 61 s on 16 vCPUs (Intel Xeon)."]}}